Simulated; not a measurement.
{"formula": "MgNiIn", "space_group": "P2_1/m", "property": "plasma frequency and Fermi velocity", "method": {"name": "r²SCAN", "program": "The DFT code and BoltzTraP2 26.3.1", "known_error": "In our tests on 28 metals, its plasma frequencies missed the measured ones by 13% in the median and were mostly too high, most of all in the magnets Fe and FeSn, at 1.7 and 2.6 times the measured."}, "notes": ["BoltzTraP2 interpolated the bands from 514 irreducible k-points. The sums over the Fermi surface are at 300 K, without spin–orbit coupling. The plasma frequency is Drude's, unscreened. All electrons are taken to have one mean free path λ, which isn't calculated. Correlations that make electrons heavier are left out."], "values": {"plasma_frequency_eV": 4.73, "rms_fermi_velocity_1e5_m_per_s": 6.42, "resistivity_times_mean_free_path_1e-16_ohm_m2": 14.7, "lowest_plasma_frequency_eV": 3.79, "highest_plasma_frequency_eV": 5.38, "resistivity_times_mean_free_path_along_best_axis_1e-16_ohm_m2": 11.6, "resistivity_times_mean_free_path_along_worst_axis_1e-16_ohm_m2": 21.2}, "structure": {"cell": {"a": 5.131, "b": 4.37, "c": 5.321, "beta": 107.84}, "sites": [["Mg", "2e", 0.1128, 0.25, 0.3819], ["Ni", "2e", 0.1093, 0.25, 0.8888], ["In", "2e", 0.6131, 0.25, 0.8776]], "relaxed_in": "r²SCAN", "starting_structure": "a calculated one from the Alexandria database"}, "ground_state": {"method": "r²SCAN", "program": "dft", "energy_above_hull_meV_per_atom": 71, "magnetic_order": "none"}, "notes_on_the_results": {"notes": ["The plasma frequency is 5.38 eV along b, 4.89 at 9° from a and 3.79 at 9° from the normal to the ab plane, with a root mean square of 4.73. On their own k-mesh, these sums have 0.39 states per eV and atom at the Fermi level.", "The resistivity times λ is 11.6 × 10⁻¹⁶ Ω m² along b, 14.2 at 14° from a and 21.2 at 14° from the normal to the ab plane, with a harmonic mean of 14.7.", "The remaining notes are on the crystal's structure and ground state.", "The crystal lies 71 meV per atom above another structure of this formula, one from Alexandria in space group Fddd."]}, "run_times": {"this_property": ["r²SCAN single point with band energies (6 atoms, 420 k-points, bands at 193 k-points): 38 s on 4 vCPUs (Intel Xeon).", "r²SCAN single point with band energies, 2 runs (6 atoms, 420 k-points): 8 s (bands at 320 k-points) and 9 s (bands at 514 k-points) on 16 vCPUs (Intel Xeon).", "BoltzTraP2, band interpolation and Boltzmann transport, 2 runs (6 atoms, 5 bands): 7 s (193 irreducible k-points) and 11 s (514 irreducible k-points) on 4 vCPUs (AMD EPYC).", "Together these used 8.3 vCPU-minutes."]}}